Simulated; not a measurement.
{"material": "I4/mcm Co₂B(101) on P-6m2 MoC(10-10)", "family": "joints between two conductors", "design": {"substrate": "MoC", "film": "Co2B", "fit": 1}, "method": "One abrupt interface between two stoichiometric slabs in vacuum, at 0 K, with the film strained to the substrate. Each crystal was relaxed beforehand in r²SCAN+rVV10 in VASP. The learned potential PET-MAD ranked its faces and endings, and with D3 chose the arrangement, and but for a ferromagnet set the film's thinning and inner displacements and each slab's far face, which DFT holds as they are. r²SCAN+rVV10 in our DFT code (PAW, 480 eV, dipole correction) relaxed up to 6 Å on each side of the interface, and the same atoms of each slab alone, for up to three pairs of endings. The values are those of the pair with the highest work of separation less what its two cuts cost in the potential.", "check_against_measurements": {"summary": "The works were compared with published values for 30 pairs. The 6 pairs of solid elements, whose values rest on estimated surface energies, were 0.27 J/m² off (root mean square), but the 24 of a metal on a carbide, nitride or boride, mostly measured as liquid drops and then raised by 28% (the median by which the solid metals' calculated surface energies exceed their liquids' measured surface tensions), were 1.3 J/m² too high on average, and their differences hardly beat predicting none (1.15 against 1.26 J/m²). The work functions of 41 faces, nearly all of elements, were 0.31 eV off, and 0.11 eV too low on average. Works between other compounds, and the distance, are unchecked. About a fifth of the library was added after this comparison: most of its magnets, ordered alloys and semimetals, every crystal of over 24 atoms, and those with Pr, Nd or a noble gas.", "properties": {"work of separation": {"bar": "missed, with an error in a change of 1.18 J/m², against a bar of 0.45 and 1.44 for predicting no change", "least_change_taken_as_resolved": "1.45 J/m²"}, "contact potential": {"bar": "missed, with an error in a change of 0.41 eV, against a bar of 0.30 and 0.82 for predicting no change", "least_change_taken_as_resolved": "0.45 eV"}}}, "warnings": ["Nothing tests whether the two crystals would react, or whether this interface could be grown. Other faces, endings or oxygen contents can give very different values."], "substrate": {"formula": "MoC", "space_group": "P-6m2", "lattice_lengths_A": [2.909, 2.909, 2.82], "face": "(10-10)", "cells_in_the_ending": 1, "outer_planes_before_relaxing": "C, Mo at 0.8 Å, C at 2.5 Å", "bare_work_function_eV": 5.37}, "film": {"formula": "Co2B", "space_group": "I4/mcm", "lattice_lengths_A": [4.914, 4.914, 4.244], "face": "(101)", "cells_in_the_ending": 1, "outer_planes_before_relaxing": "CoB, Co at 0.5 Å, CoB at 1.7 Å, Co at 2.1 Å", "bare_work_function_eV": 4.52}, "fit": "3 cells of Co₂B(101) on 6 of MoC(10-10), with [1-1-1] along [1-213], in 49.2 Å² and 123 atoms; the film is strained by +3.9% and −1.1% in the plane and −1.6% along its normal", "values": {"work_of_separation_J_per_m2": 4.8, "shortest_distance_across_A": 1.62, "contact_potential_eV": -0.85}, "standard_errors": {}, "definitions": {"work_of_separation_J_per_m2": "The energy to part the interface into two relaxed slabs, with the film still strained.", "shortest_distance_across_A": "The shortest distance between an atom of the substrate and one of the film.", "contact_potential_eV": "The film's work function less the substrate's, on the bare faces that join."}, "search": ["the learned potential PET-MAD, with D3's dispersion, relaxed 32 placings, and has a work of separation of 4.30 J/m² for this one", "MoC ends, before relaxing and in one cell of its face, in C, Mo at 0.8 Å, C at 2.5 Å", "Co₂B ends, before relaxing and in one cell of its face, in CoB, Co at 0.5 Å, CoB at 1.7 Å, Co at 2.1 Å", "the potential has no spin, and was given Ni in place of Co", "in the search, ferromagnetic Co₂B kept its bulk's structure throughout"], "other_endings": [], "bonding": "shortest distance across 1.62 Å (B–C, the film's atom first); contacts within 1.17 times their covalent radii and 0.7 Å of both atoms' shortest: B–C 4.1 per nm² at 1.62–1.63 Å, Co–C 20.3 per nm² at 1.85–2.35 Å, Co–Mo 6.1 per nm² at 2.53–2.68 Å, B–Mo 2.0 per nm² at 2.66 Å", "structure": {"cell_A": [[2.82, 2.909, 0.0], [-8.459, 8.726, 0.0], [0.0, 0.0, 35.84]], "symbols": "Mo C Mo C Mo C Mo C Mo C Mo C Mo C Mo C Mo C Mo C Mo C Mo C Mo C Mo C Mo C Mo C Mo C Mo C Mo C Mo C Mo C Mo C Mo C Mo C Mo C Mo C Mo C Mo C Mo C Mo C Co B Co Co B Co Co B Co Co B Co Co B Co Co B Co Co B Co Co B Co Co B Co Co B Co Co B Co Co B Co Co B Co Co B Co Co B Co Co B Co Co B Co Co B Co Co B Co Co B Co Co B Co", "substrate_atoms": 60, "positions_from_the_learned_potential_A": [[-5.64, 8.72, 6.85], [-4.23, 7.27, 7.55], [-5.64, 7.27, 9.27], [-4.23, 5.82, 10.12], [-5.64, 8.73, 11.79], [-4.23, 7.27, 12.63], [-5.63, 7.28, 14.31], [-4.24, 5.82, 15.14], [-5.6, 5.84, 16.85], [-4.19, 7.33, 17.51], [-5.64, 11.63, 6.85], [-4.23, 10.18, 7.55], [-5.64, 10.18, 9.27], [-4.23, 8.73, 10.12], [-5.64, 11.64, 11.79], [-7.05, 7.27, 12.63], [-5.63, 10.18, 14.29], [-4.21, 8.74, 15.14], [-5.62, 8.77, 16.8], [-6.96, 7.27, 17.71], [-2.82, 5.81, 6.85], [-1.41, 4.36, 7.55], [-2.82, 4.36, 9.27], [-1.41, 2.91, 10.12], [-2.82, 5.82, 11.79], [-1.41, 4.36, 12.63], [-2.82, 4.37, 14.33], [-1.42, 2.91, 15.13], [0.01, 5.8, 16.83], [-1.43, 4.35, 17.61], [-2.82, 8.72, 6.85], [-1.41, 7.27, 7.55], [-2.82, 7.27, 9.27], [-1.41, 5.82, 10.12], [-2.82, 8.73, 11.79], [-4.23, 4.36, 12.63], [-2.82, 7.28, 14.32], [-1.42, 5.83, 15.16], [-2.82, 5.83, 16.83], [-4.21, 4.42, 17.78], [-0.0, 2.9, 6.85], [-7.05, 10.18, 7.55], [-0.0, 1.45, 9.27], [-7.05, 8.73, 10.12], [-0.0, 2.91, 11.79], [1.41, 1.45, 12.63], [0.0, 1.45, 14.31], [-7.03, 8.72, 15.13], [-5.62, 11.59, 16.78], [-7.06, 10.15, 17.61], [-0.0, 5.81, 6.85], [1.41, 4.36, 7.55], [-0.0, 4.36, 9.27], [1.41, 2.91, 10.12], [0.0, 5.82, 11.79], [-1.41, 1.45, 12.63], [-0.0, 4.36, 14.32], [1.4, 2.89, 15.12], [-0.01, 2.88, 16.84], [1.39, 4.32, 17.41], [-3.61, 5.44, 28.99], [-5.26, 6.85, 28.73], [-3.47, 7.96, 28.47], [-5.64, 8.45, 27.41], [-3.85, 9.55, 27.15], [-4.56, 6.12, 26.89], [-3.6, 7.94, 25.83], [-4.31, 4.5, 25.57], [-6.28, 7.54, 25.31], [-4.69, 6.1, 24.25], [-2.9, 7.2, 23.99], [-4.55, 8.61, 23.73], [-6.41, 7.52, 22.67], [-4.3, 6.99, 22.41], [-2.51, 8.1, 22.15], [-4.68, 8.59, 21.09], [-5.71, 6.79, 20.83], [-3.6, 6.26, 20.57], [-2.64, 8.08, 19.51], [-4.29, 9.49, 19.25], [-5.32, 7.68, 18.99], [0.15, 3.5, 28.99], [-1.5, 4.91, 28.73], [-2.53, 3.11, 28.47], [-1.88, 6.51, 27.41], [-2.91, 4.71, 27.15], [-0.8, 4.18, 26.89], [-2.66, 3.09, 25.83], [-0.55, 2.56, 25.57], [-2.52, 5.6, 25.31], [-0.93, 4.16, 24.25], [-1.96, 2.35, 23.99], [-3.61, 3.76, 23.73], [-2.65, 5.58, 22.67], [-0.54, 5.05, 22.41], [-1.57, 3.25, 22.15], [-0.92, 6.65, 21.09], [-1.95, 4.85, 20.83], [0.16, 4.32, 20.57], [-1.7, 3.23, 19.51], [-3.35, 4.64, 19.25], [-1.56, 5.74, 18.99], [-4.55, 10.29, 28.99], [2.26, 2.97, 28.73], [-7.23, 9.9, 28.47], [-0.94, 1.66, 27.41], [0.85, 2.77, 27.15], [-5.5, 10.96, 26.89], [1.1, 1.15, 25.83], [-5.25, 9.35, 25.57], [1.24, 3.66, 25.31], [-5.63, 10.94, 24.25], [-6.66, 9.14, 23.99], [0.15, 1.82, 23.73], [1.11, 3.64, 22.67], [-8.06, 8.93, 22.41], [-6.27, 10.04, 22.15], [0.02, 1.8, 21.09], [1.81, 2.91, 20.83], [-7.36, 8.2, 20.57], [-6.4, 10.02, 19.51], [0.41, 2.7, 19.25], [-0.62, 0.9, 18.99]], "relaxed_positions_A": [[-5.64, 8.72, 6.85], [-4.23, 7.27, 7.55], [-5.64, 7.27, 9.27], [-4.23, 5.82, 10.12], [-5.64, 8.73, 11.79], [-4.23, 7.27, 12.63], [-5.64, 7.28, 14.31], [-4.23, 5.82, 15.14], [-5.6, 5.85, 16.81], [-4.19, 7.33, 17.58], [-5.64, 11.63, 6.85], [-4.23, 10.18, 7.55], [-5.64, 10.18, 9.27], [-4.23, 8.73, 10.12], [-5.64, 11.64, 11.79], [-7.05, 7.27, 12.63], [-5.64, 10.18, 14.3], [-4.22, 8.74, 15.15], [-5.63, 8.76, 16.82], [-6.94, 7.27, 17.65], [-2.82, 5.81, 6.85], [-1.41, 4.36, 7.55], [-2.82, 4.36, 9.27], [-1.41, 2.91, 10.12], [-2.82, 5.82, 11.79], [-1.41, 4.36, 12.63], [-2.82, 4.36, 14.32], [-1.42, 2.9, 15.14], [-0.01, 5.8, 16.82], [-1.42, 4.36, 17.61], [-2.82, 8.72, 6.85], [-1.41, 7.27, 7.55], [-2.82, 7.27, 9.27], [-1.41, 5.82, 10.12], [-2.82, 8.73, 11.79], [-4.23, 4.36, 12.63], [-2.82, 7.27, 14.31], [-1.42, 5.82, 15.16], [-2.81, 5.83, 16.83], [-4.23, 4.38, 17.74], [-0.0, 2.9, 6.85], [-7.05, 10.18, 7.55], [-0.0, 1.45, 9.27], [-7.05, 8.73, 10.12], [0.0, 2.91, 11.79], [1.41, 1.45, 12.63], [-0.01, 1.45, 14.31], [-7.05, 8.72, 15.15], [-5.67, 11.59, 16.8], [-7.14, 10.12, 17.61], [-0.0, 5.81, 6.85], [1.41, 4.36, 7.55], [-0.0, 4.36, 9.27], [1.41, 2.91, 10.12], [0.0, 5.82, 11.79], [-1.41, 1.45, 12.63], [-0.01, 4.36, 14.31], [1.4, 2.89, 15.14], [-0.03, 2.87, 16.82], [1.38, 4.32, 17.48], [-3.58, 5.43, 28.98], [-5.23, 6.84, 28.73], [-3.44, 7.95, 28.47], [-5.61, 8.44, 27.4], [-3.82, 9.54, 27.15], [-4.53, 6.11, 26.89], [-3.57, 7.93, 25.82], [-4.28, 4.49, 25.56], [-6.25, 7.53, 25.31], [-4.66, 6.09, 24.24], [-2.87, 7.19, 23.98], [-4.52, 8.6, 23.73], [-6.39, 7.51, 22.65], [-4.32, 6.98, 22.37], [-2.53, 8.06, 22.11], [-4.67, 8.6, 21.02], [-5.69, 6.73, 20.83], [-3.66, 6.17, 20.53], [-2.77, 7.95, 19.36], [-4.47, 9.48, 19.07], [-5.44, 7.5, 19.01], [0.18, 3.49, 28.98], [-1.47, 4.9, 28.73], [-2.5, 3.1, 28.47], [-1.85, 6.5, 27.4], [-2.88, 4.69, 27.15], [-0.77, 4.17, 26.89], [-2.63, 3.08, 25.82], [-0.52, 2.55, 25.56], [-2.49, 5.59, 25.31], [-0.9, 4.15, 24.24], [-1.93, 2.34, 23.98], [-3.58, 3.75, 23.73], [-2.64, 5.59, 22.64], [-0.53, 5.06, 22.4], [-1.55, 3.25, 22.13], [-0.85, 6.7, 21.07], [-1.86, 4.85, 20.84], [0.23, 4.4, 20.57], [-1.62, 3.31, 19.37], [-3.41, 4.65, 19.11], [-1.57, 5.69, 19.05], [-4.52, 10.28, 28.98], [2.29, 2.96, 28.73], [-7.2, 9.88, 28.47], [-0.91, 1.65, 27.4], [0.88, 2.76, 27.15], [-5.47, 10.95, 26.89], [1.13, 1.14, 25.82], [-5.22, 9.34, 25.56], [1.27, 3.65, 25.31], [-5.6, 10.93, 24.24], [-6.63, 9.13, 23.98], [0.18, 1.81, 23.73], [1.15, 3.65, 22.66], [-8.02, 8.93, 22.4], [-6.23, 10.03, 22.12], [0.08, 1.87, 21.18], [1.87, 2.95, 20.75], [-7.36, 8.2, 20.55], [-6.42, 10.07, 19.37], [0.55, 2.81, 19.42], [-0.5, 1.11, 19.05]], "largest_force_eV_per_A": 0.056}, "run_times": ["structure search with the learned potential PET-MAD and D3 (123 atoms): 108 s on 16 vCPUs (AMD EPYC).", "r²SCAN+rVV10 relaxation of a slab in our DFT code, 3 runs (60 to 123 atoms): 97 to 864 s each on 16 vCPUs (AMD EPYC, Intel Xeon).", "r²SCAN+rVV10 single point of a slab in our DFT code (123 atoms): 1,361 s on 60 vCPUs (Intel Xeon).", "r²SCAN+rVV10 single point of a slab in our DFT code, 2 runs (60 to 63 atoms): 55 to 237 s each on 16 vCPUs (AMD EPYC)."]}